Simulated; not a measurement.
{"material": "P6₃/m Nb₃Se₄(10-10) on P2₁3 PdGa(100)", "family": "joints between two conductors", "design": {"substrate": "PdGa", "film": "Nb3Se4", "fit": 1}, "method": "One abrupt interface between two stoichiometric slabs in vacuum, at 0 K, with the film strained to the substrate. Indices are on the axes of each space group's standard setting. Each crystal was relaxed beforehand in r²SCAN+rVV10 in VASP. The learned potential PET-MAD ranked its faces and endings, and with D3 chose the arrangement, and but for magnetic metals and some other magnets set the film's thinning and inner displacements and each slab's far face, which DFT holds as they are. r²SCAN+rVV10 in our DFT code (PAW, 480 eV, dipole correction) relaxed up to 6 Å on each side of the interface, and the same atoms of each slab alone, for up to three pairs of endings. The values are those of the pair with the highest work of separation less the cost of its two cuts, which is the potential's less what the bare slabs gain in DFT.", "check_against_measurements": {"summary": "The works were compared with published values for 30 pairs. The 6 pairs of solid elements, whose values rest on estimated surface energies, were 0.27 J/m² off (root mean square), but the 24 of a metal on a carbide, nitride or boride, mostly measured as liquid drops and then raised by 28% (the median by which the solid metals' calculated surface energies exceed their liquids' measured surface tensions), were 1.3 J/m² too high on average, and their differences hardly beat predicting none (1.15 against 1.26 J/m²). The work functions of 41 faces, nearly all of elements, were 0.31 eV off, and 0.11 eV too low on average. Works between other compounds, and the distance, are unchecked. About a fifth of the library was added after this comparison: most of its magnets, ordered alloys and semimetals, every crystal of over 24 atoms, and those with Pr, Nd or a noble gas.", "properties": {"work of separation": {"bar": "missed, with an error in a change of 1.18 J/m², against a bar of 0.45 and 1.44 for predicting no change", "least_change_taken_as_resolved": "1.45 J/m²"}, "contact potential": {"bar": "missed, with an error in a change of 0.41 eV, against a bar of 0.30 and 0.82 for predicting no change", "least_change_taken_as_resolved": "0.45 eV"}}}, "warnings": ["Nothing tests how far the two crystals would react in time, or whether this interface could be grown. Other faces, endings or oxygen contents can give very different values."], "substrate": {"formula": "PdGa", "space_group": "P2_13", "lattice_lengths_A": [4.889, 4.889, 4.889], "face": "(100)", "cells_in_the_ending": 1, "outer_planes_before_relaxing": "PdGa, PdGa at 1.0 Å, PdGa at 2.5 Å", "on_the_relaxed_bare_face": "each element's outermost atom lies at a depth of 0.0 Å for Ga and 0.0 Å for Pd", "bare_work_function_eV": 4.54}, "film": {"formula": "Nb3Se4", "space_group": "P6_3/m", "lattice_lengths_A": [10.063, 10.063, 3.47], "face": "(10-10)", "cells_in_the_ending": 1, "outer_planes_before_relaxing": "Nb, Se at 0.4 Å, Se at 1.5 Å, Nb at 1.9 Å", "on_the_relaxed_bare_face": "each element's outermost atom lies at a depth of 0.0 Å for Nb and 0.2 Å for Se", "note": "The lattice lengths are the unstrained crystal's, and the bare levels the strained film's.", "bare_work_function_eV": 3.64}, "fit": "2 cells of Nb₃Se₄(10-10) on 3 of PdGa(100), with [0001] along [011], in 71.7 Å² and 116 atoms; the film is strained by +3.1% and −0.4% in the plane and −0.6% along its normal", "values": {"work_of_separation_J_per_m2": 1.35, "shortest_distance_across_A": 2.61, "contact_potential_eV": -0.9}, "standard_errors": {}, "definitions": {"work_of_separation_J_per_m2": "The energy to part the interface into two relaxed slabs, with the film still strained.", "shortest_distance_across_A": "The shortest distance between an atom of the substrate and one of the film.", "contact_potential_eV": "The film's work function less the substrate's, on the bare faces that join."}, "search": ["the learned potential PET-MAD, with D3's dispersion, relaxed 64 placings of 2 pairs of endings, and has a work of separation of 1.60 J/m² for this one", "PdGa ends, before relaxing and in one cell of its face, in PdGa, PdGa at 1.0 Å, PdGa at 2.5 Å", "Nb₃Se₄ ends, before relaxing and in one cell of its face, in Nb, Se at 0.4 Å, Se at 1.5 Å, Nb at 1.9 Å"], "other_endings": ["in the same DFT with Nb₃Se₄ ending in Se, Se₂ at 0.5 Å, Nb at 0.9 Å, Nb₂ at 1.9 Å, which ranks 0.49 J/m² behind: contact potential +0.47 eV and work of separation 0.85 J/m², with a bare work function of 5.01 eV for Nb₃Se₄ and Se–Pd nearest across (its joined cell's furthest atom, of Pd, moved 0.33 Å)"], "bonding": "shortest distance across 2.61 Å (Se–Pd, the film's atom first); contacts within 1.17 times their covalent radii and 0.7 Å of both atoms' shortest: Se–Pd 1.4 per nm² at 2.61 Å, Nb–Ga 4.2 per nm² at 2.69–2.79 Å, Nb–Pd 4.2 per nm² at 2.76–2.95 Å", "structure": {"cell_A": [[4.889, 4.889, 0.0], [-9.779, 4.889, 0.0], [0.0, 0.0, 43.2]], "symbols": "Pd Ga Ga Pd Pd Ga Ga Pd Pd Ga Ga Pd Pd Ga Ga Pd Pd Ga Ga Pd Pd Ga Ga Pd Pd Ga Ga Pd Pd Ga Ga Pd Pd Ga Ga Pd Pd Ga Ga Pd Pd Ga Ga Pd Pd Ga Ga Pd Pd Ga Ga Pd Pd Ga Ga Pd Pd Ga Ga Pd Se Se Se Nb Nb Nb Nb Se Se Se Nb Se Se Nb Se Se Se Nb Nb Nb Nb Se Se Se Nb Se Se Nb Se Se Se Nb Nb Nb Nb Se Se Se Nb Se Se Nb Se Se Se Nb Nb Nb Nb Se Se Se Nb Se Se Nb", "substrate_atoms": 60, "positions_from_the_learned_potential_A": [[-4.11, 9.15, 7.59], [-3.21, 6.74, 7.54], [-6.54, 4.17, 8.23], [-0.74, 6.64, 8.44], [-3.16, 5.65, 9.93], [-4.14, 8.12, 9.92], [-0.78, 5.67, 10.8], [-1.74, 8.07, 10.87], [-4.19, 9.08, 12.28], [-3.21, 6.57, 12.35], [-6.59, 4.15, 13.22], [-0.72, 6.63, 13.26], [-3.18, 5.62, 14.71], [-4.15, 8.12, 14.77], [-0.76, 5.66, 15.64], [-1.75, 8.1, 15.64], [-4.21, 9.08, 17.17], [-3.29, 6.65, 17.24], [-6.67, 4.34, 17.99], [-0.83, 6.73, 17.96], [0.78, 4.26, 7.59], [1.67, 1.85, 7.54], [3.24, 4.17, 8.23], [-5.63, 6.64, 8.44], [-8.05, 5.65, 9.93], [0.75, 3.23, 9.92], [-5.67, 5.67, 10.8], [3.15, 3.18, 10.87], [0.7, 4.19, 12.28], [1.68, 1.68, 12.35], [3.18, 4.14, 13.24], [-5.61, 6.63, 13.28], [-8.06, 5.63, 14.74], [0.77, 3.21, 14.77], [-5.66, 5.7, 15.67], [3.14, 3.2, 15.69], [0.73, 4.16, 17.18], [1.67, 1.73, 17.42], [3.17, 4.25, 18.19], [-5.67, 6.7, 18.07], [-4.11, 4.26, 7.59], [-3.21, 1.85, 7.54], [-1.65, 4.17, 8.23], [-0.74, 1.75, 8.44], [1.73, 5.65, 9.93], [-4.14, 3.23, 9.92], [-0.78, 0.78, 10.8], [-1.74, 3.18, 10.87], [-4.19, 4.19, 12.28], [-3.21, 1.68, 12.35], [-1.7, 4.15, 13.21], [-0.72, 1.73, 13.28], [1.71, 5.64, 14.76], [-4.15, 3.21, 14.78], [-0.76, 0.77, 15.67], [-1.73, 3.18, 15.62], [-4.2, 4.18, 17.15], [-3.24, 1.65, 17.3], [-1.78, 4.26, 17.89], [-0.74, 1.74, 18.04], [-0.7, 0.67, 35.66], [0.72, 6.59, 35.31], [-6.85, 4.38, 35.16], [-4.32, 4.29, 34.6], [3.41, 3.89, 33.88], [-1.93, 1.9, 33.75], [-6.32, 3.84, 32.64], [-3.74, 3.7, 32.21], [-6.59, 6.56, 32.35], [2.21, 5.1, 31.94], [-5.91, 8.33, 30.38], [-6.56, 4.06, 29.95], [-0.69, 0.66, 28.92], [-6.22, 6.17, 28.5], [-4.53, 4.46, 27.03], [-5.47, 7.87, 26.51], [1.47, 5.83, 26.49], [-0.86, 0.81, 26.15], [-5.28, 2.77, 25.23], [-5.66, 5.62, 25.0], [2.15, 5.14, 24.08], [-0.17, 0.12, 23.73], [-3.01, 2.96, 23.73], [-6.43, 3.93, 23.2], [0.15, 7.13, 21.79], [1.99, 5.29, 21.29], [-4.44, 4.4, 20.38], [-2.71, 2.59, 19.87], [1.75, 3.11, 35.66], [-1.73, 4.15, 35.31], [-4.4, 6.83, 35.16], [-1.87, 6.74, 34.6], [0.97, 1.45, 33.88], [0.52, 4.34, 33.75], [-3.87, 6.28, 32.64], [-1.29, 6.15, 32.21], [-4.15, 9.01, 32.35], [-0.24, 2.66, 31.94], [-8.36, 5.89, 30.38], [-4.11, 6.5, 29.95], [1.76, 3.11, 28.92], [-3.78, 8.61, 28.5], [-2.08, 6.91, 27.03], [-7.91, 5.43, 26.51], [-0.98, 3.38, 26.49], [1.59, 3.26, 26.15], [-2.84, 5.22, 25.23], [-3.22, 8.06, 25.0], [-0.3, 2.68, 24.08], [2.27, 2.57, 23.72], [-0.56, 5.39, 23.72], [-3.97, 6.38, 23.2], [-2.29, 4.67, 21.77], [-0.5, 2.78, 21.24], [-1.94, 6.81, 20.34], [-0.14, 4.94, 19.93]], "relaxed_positions_A": [[-4.11, 9.15, 7.59], [-3.21, 6.74, 7.54], [-6.54, 4.17, 8.23], [-0.74, 6.64, 8.44], [-3.16, 5.65, 9.93], [-4.14, 8.12, 9.92], [-0.78, 5.67, 10.8], [-1.74, 8.07, 10.87], [-4.19, 9.08, 12.28], [-3.21, 6.57, 12.35], [-6.59, 4.14, 13.23], [-0.71, 6.63, 13.29], [-3.15, 5.6, 14.72], [-4.14, 8.11, 14.77], [-0.75, 5.66, 15.66], [-1.77, 8.07, 15.67], [-4.19, 9.09, 17.16], [-3.29, 6.64, 17.26], [-6.66, 4.35, 17.97], [-0.82, 6.76, 18.02], [0.78, 4.26, 7.59], [1.67, 1.85, 7.54], [3.24, 4.17, 8.23], [-5.63, 6.64, 8.44], [-8.05, 5.65, 9.93], [0.75, 3.23, 9.92], [-5.67, 5.67, 10.8], [3.15, 3.18, 10.87], [0.7, 4.19, 12.28], [1.68, 1.68, 12.35], [3.19, 4.14, 13.24], [-5.6, 6.64, 13.29], [-8.03, 5.62, 14.74], [0.76, 3.2, 14.79], [-5.63, 5.68, 15.65], [3.13, 3.18, 15.7], [0.73, 4.17, 17.22], [1.67, 1.73, 17.38], [3.19, 4.29, 18.09], [-5.67, 6.71, 18.06], [-4.11, 4.26, 7.59], [-3.21, 1.85, 7.54], [-1.65, 4.17, 8.23], [-0.74, 1.75, 8.44], [1.73, 5.65, 9.93], [-4.14, 3.23, 9.92], [-0.78, 0.78, 10.8], [-1.74, 3.18, 10.87], [-4.19, 4.19, 12.28], [-3.21, 1.68, 12.35], [-1.69, 4.13, 13.23], [-0.7, 1.74, 13.29], [1.73, 5.6, 14.75], [-4.15, 3.2, 14.79], [-0.75, 0.76, 15.64], [-1.76, 3.15, 15.66], [-4.2, 4.19, 17.17], [-3.28, 1.68, 17.3], [-1.79, 4.27, 17.93], [-0.74, 1.76, 18.02], [-0.71, 0.66, 35.7], [0.71, 6.58, 35.35], [-6.86, 4.37, 35.2], [-4.32, 4.28, 34.63], [3.41, 3.88, 33.91], [-1.93, 1.88, 33.79], [-6.32, 3.83, 32.68], [-3.74, 3.69, 32.24], [-6.6, 6.55, 32.39], [2.2, 5.09, 31.97], [-5.92, 8.32, 30.41], [-6.56, 4.04, 29.99], [-0.69, 0.65, 28.95], [-6.23, 6.16, 28.54], [-4.53, 4.45, 27.07], [-5.48, 7.86, 26.55], [1.46, 5.81, 26.53], [-0.86, 0.8, 26.18], [-5.29, 2.76, 25.27], [-5.68, 5.62, 25.04], [2.14, 5.15, 24.1], [-0.18, 0.1, 23.77], [-3.03, 2.96, 23.74], [-6.44, 3.93, 23.25], [0.15, 7.12, 21.81], [1.99, 5.28, 21.32], [-4.45, 4.4, 20.44], [-2.73, 2.58, 19.88], [1.74, 3.1, 35.7], [-1.74, 4.13, 35.35], [-4.41, 6.81, 35.2], [-1.88, 6.72, 34.63], [0.96, 1.43, 33.91], [0.51, 4.33, 33.79], [-3.88, 6.27, 32.68], [-1.3, 6.13, 32.24], [-4.15, 8.99, 32.39], [-0.24, 2.64, 31.97], [-8.36, 5.88, 30.41], [-4.12, 6.49, 29.99], [1.75, 3.1, 28.95], [-3.78, 8.6, 28.54], [-2.09, 6.89, 27.07], [-7.92, 5.42, 26.55], [-0.99, 3.37, 26.53], [1.58, 3.25, 26.18], [-2.84, 5.21, 25.27], [-3.24, 8.06, 25.05], [-0.33, 2.67, 24.1], [2.25, 2.57, 23.76], [-0.58, 5.39, 23.74], [-3.98, 6.37, 23.24], [-2.28, 4.65, 21.78], [-0.51, 2.75, 21.25], [-1.96, 6.79, 20.38], [-0.12, 4.91, 19.95]], "largest_force_eV_per_A": 0.032}, "run_times": ["structure search with the learned potential PET-MAD and D3 (116 atoms): 184 s on 16 vCPUs (Intel Xeon).", "r²SCAN+rVV10 relaxation of a slab in our DFT code, 5 runs (56 to 116 atoms): 79 to 555 s each on 16 vCPUs (AMD EPYC, Intel Xeon).", "r²SCAN+rVV10 single point of a slab in our DFT code, 2 runs (116 atoms): 178 to 247 s each on 60 vCPUs (Intel Xeon).", "r²SCAN+rVV10 single point of a slab in our DFT code, 3 runs (56 to 60 atoms): 88 to 153 s each on 16 vCPUs (Intel Xeon)."]}